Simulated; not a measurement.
{"formula": "Sn4(C2O4)(PO4)2", "space_group": "P2_1/c", "property": "core-level shift in X-ray photoemission", "of": {"line": "Sn 3d", "reference": "white tin, in space group 141"}, "method": {"name": "r²SCAN without spin–orbit coupling, with a core electron taken out of one atom in a supercell of 160 atoms, and the valence electrons relaxed (ΔSCF). Our own script subtracts the reference crystal's result", "program": "VASP 6.6.1, with our DFT code and pydefect 0.10.1 for a charged supercell's images", "known_error": "In our tests on 16 lines of oxides with a gap, 11 shifts were 0.4 to 1.5 eV above the measured ones, by 1.1 on average, and the others, which were Ti's and those of the narrow-gap Bi₂O₂Se, were up to 0.8 below them."}, "notes": ["The hole leaves the supercell charged. The screening part includes a correction of +0.34 eV for its periodic images, with the electrons' permittivity of 3.2 to 3.8 that our DFT code gives in r²SCAN.", "Counted from the valence band's top, as the known error's measurements of such crystals are too, a shift tells as much of that top as of the atom's charge. Counted from the Fermi level, as most spectra are, the line would lie higher by up to that top's real distance from the conduction band. The top is r²SCAN's, whose error differs between kinds of state, so a small shift between two crystals with unlike tops may be the functional's.", "The sites of Sn are numbered as the structure lists them, and a value without a site is the mean over its atoms.", "A positive shift is a higher binding energy than the reference's. The initial-state part is from the level's depth in the ground state, and the screening part is positive where the hole is screened less well than in the reference. Satellites, vibrations and surfaces are left out.", "The level's depth is from the crystal's own cell, and the screening part from two runs of the supercell with the same settings, with the hole and without. There the hole's atom is a species of its own, and the others may have softer PAW files.", "The reference was calculated at its measured structure.", "The remaining notes are on the crystal's structure and ground state.", "The gap in r²SCAN is typically 20 to 30% too narrow, by our tests."], "structure": {"cell": {"a": 4.753, "b": 5.899, "c": 22.227, "beta": 96.16}, "sites": [["Sn", "4e", 0.2309, 0.128, 0.0682], ["Sn", "4e", 0.2512, 0.6589, 0.183], ["C", "4e", 0.4382, 0.5858, 0.0213], ["P", "4e", 0.2242, 0.7322, 0.8268], ["O", "4e", 0.0904, 0.1841, 0.6627], ["O", "4e", 0.2415, 0.5928, 0.2764], ["O", "4e", 0.2663, 0.5121, 0.0558], ["O", "4e", 0.348, 0.5018, 0.8109], ["O", "4e", 0.3648, 0.6692, 0.3867], ["O", "4e", 0.4828, 0.2132, 0.982]], "relaxed_in": "r²SCAN", "starting_structure": "a calculated one from the Materials Project"}, "values": {"binding_energy_from_the_valence_band_top_eV": 485.64, "binding_energy_shift_eV": 0.74, "initial_state_part_eV": -1.36, "screening_part_eV": 2.1, "binding_energy_from_the_valence_band_top_by_site_eV": {"Sn1": 485.71, "Sn2": 485.57}, "binding_energy_shift_by_site_eV": {"Sn1": 0.81, "Sn2": 0.67}, "initial_state_part_by_site_eV": {"Sn1": -1.23, "Sn2": -1.5}, "screening_part_by_site_eV": {"Sn1": 2.04, "Sn2": 2.16}, "counted_from": "the valence band's top", "reference_counted_from": "the Fermi level"}, "ground_state": {"method": "r²SCAN", "program": "our DFT code", "energy_above_hull_meV_per_atom": 112, "magnetic_order": "none"}, "run_times": {"this_property": ["Our DFT code, r²SCAN DFPT permittivity and Born charges with their ground state (40 atoms, 30 k-points, further k-points of its own for the field's response): 56 s on 16 vCPUs (AMD EPYC).", "pydefect, image-charge correction: 2 s on 4 vCPUs (AMD EPYC).", "Its runs, timed or not, include those on its reference."]}}